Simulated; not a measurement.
{"material": "amorphous Si₅₂Ca₃₀Al₁₈ oxide", "family": "silicate glasses and oxynitrides", "design": {"base": "Si", "second": "Ca", "second_percent": 30, "third": "Al", "third_percent": 18, "fourth": null, "fourth_percent": 0, "nitrogen": 0}, "nominal_atomic_percent": {"Al": 6.9, "Ca": 11.49, "O": 61.69, "Si": 19.92}, "method": "One cell of this glass, which learned potentials quenched from the melt and DFT then relaxed. One cell's values scatter about the glass's. Springs kept the hot anions from pairing. So fast a quench leaves more disorder than a real glass has, and the composition may really crystallise or unmix. VASP then calculated the cells in r²SCAN+rVV10 at one k-point, without spin. A cell counts as relaxed if no force is over 0.15 eV/Å. A learned potential proposes how the ions follow a strain or a field, and directions in which it slides are pinned. That can leave one cell's modulus a fifth too high. The moduli are Voigt's averages, an upper bound. Neighbours are counted within 1.32 times the cation's usual distance to its three nearest anions, and their means are over the cations. The mean bond length averages each kind of bond's median. The formation energy is from the elements' crystals and molecules, whose runs had their own cutoff and k-meshes, with no correction. The electrons' responses are plain r²SCAN's. The spectrum is of independent electrons on a finer mesh, with the empty bands raised by HSE06's shift. Tauc's line is fitted where α is 30,000 to 200,000 per cm, and no gap is given where it ends well below the cells' lowest transitions. The index is at 633 nm, from ε∞ in a finite field, with that spectrum's dispersion.", "check_against_measurements": {"summary": "Against measurements on dense films and bulk glasses of oxides and oxynitrides, this method's mean error, and its root-mean-square error in a change, were: density 1% low and 5% (45 cases); Young's modulus 18% low and 21% (29 cases); index 1% high and 3% (34 cases); dielectric constant κ 3% low and 37% (76 cases); Tauc gap 13% low and 23% (31 cases, and 1 with no value). Over amorphous materials of all sorts, they were 1% high and 2% for 50 bond lengths, and 1% high and 13% for 53 coordination numbers. No formation energy or thermal conductivity was compared.", "properties": {"density": {"bar": "met", "least_change_taken_as_resolved": "12%"}, "Young's modulus": {"bar": "missed, with an error in a change of 21% (23% among films), against a bar of 11% and 64% for predicting no change", "least_change_taken_as_resolved": "26%"}, "refractive index": {"bar": "missed, with an error in a change of 4.1% among films, against a bar of 3.5% and 19% for predicting no change", "least_change_taken_as_resolved": "7%"}, "dielectric constant κ": {"bar": "missed, with an error in a change of 37% (45% among films), against a bar of 15% and 90% for predicting no change", "least_change_taken_as_resolved": "57%"}, "Tauc gap": {"bar": "missed, with an error in a change of 23%, against a bar of 9% and 39% for predicting no change", "least_change_taken_as_resolved": "26%"}, "mean bond length": {"bar": "missed, with an error in a change of 2.7% among films, against a bar of 2% and 22% for predicting no change", "least_change_taken_as_resolved": "4%"}, "mean coordination number": {"bar": "missed, with an error in a change of 13% (15% among films), against a bar of 10% and 69% for predicting no change", "least_change_taken_as_resolved": "17%"}}}, "atoms_in_the_cell": {"Al": 6, "Ca": 12, "O": 61, "Si": 20}, "density_g_per_cm3": 2.708, "youngs_modulus_gpa": 78.314, "mean_coordination": 4.763, "mean_bond_length_angstrom": 1.952, "formation_energy_ev_per_atom": -3.149, "static_dielectric_constant": 7.368, "refractive_index": 1.601, "tauc_gap_ev": 6.351, "bulk_modulus_gpa": 57.267, "shear_modulus_gpa": 30.782, "electronic_dielectric_constant": 2.525, "hse06_gap_between_levels_at_gamma_ev": 5.597, "failures": [], "structure_from_the_learned_potential": {"cubic_cell_side_angstrom": 11.053, "positions_angstrom": {"Al": [[6.096, 8.485, 3.66], [1.941, 0.53, 5.064], [6.841, 0.998, 10.553], [7.369, 4.168, 6.59], [9.978, 5.135, 1.281], [8.316, 1.377, 7.832]], "Ca": [[0.066, 9.44, 3.568], [3.757, 10.902, 10.388], [6.03, 9.978, 7.797], [1.926, 6.201, 3.219], [7.688, 10.762, 2.345], [10.577, 9.357, 7.5], [1.968, 6.753, 7.143], [4.312, 6.886, 10.381], [1.961, 1.398, 1.736], [1.832, 2.914, 8.161], [7.701, 7.343, 9.517], [7.338, 4.273, 10.716]], "O": [[2.266, 9.983, 4.335], [1.662, 3.973, 4.195], [2.372, 7.462, 5.047], [10.412, 1.904, 2.176], [0.369, 7.623, 2.333], [8.223, 3.189, 7.968], [10.643, 7.129, 7.246], [5.937, 8.766, 9.726], [0.386, 0.698, 4.082], [2.155, 2.074, 5.99], [4.259, 8.893, 0.42], [8.606, 1.179, 3.936], [10.733, 4.732, 2.791], [7.958, 8.862, 7.16], [9.834, 10.145, 1.73], [3.855, 6.254, 8.279], [9.383, 3.653, 0.546], [8.484, 6.042, 1.36], [8.858, 5.344, 9.433], [4.195, 3.316, 4.875], [9.988, 0.944, 8.173], [10.313, 8.079, 11.018], [0.302, 5.776, 0.43], [10.082, 10.29, 10.026], [10.287, 2.96, 4.706], [3.735, 10.687, 8.14], [2.008, 7.802, 0.339], [6.016, 5.541, 9.433], [2.48, 4.523, 6.659], [10.834, 1.638, 10.731], [5.958, 1.373, 4.105], [4.663, 2.859, 2.321], [1.708, 8.853, 8.262], [3.203, 1.218, 3.702], [7.396, 9.359, 4.48], [8.797, 7.21, 5.236], [1.413, 10.786, 6.592], [3.107, 8.243, 2.698], [5.818, 4.737, 6.969], [7.944, 9.228, 0.165], [10.91, 5.528, 5.242], [6.291, 4.835, 1.686], [5.892, 10.835, 0.247], [7.242, 0.605, 8.934], [7.459, 3.297, 5.125], [4.198, 4.397, 0.261], [1.351, 0.345, 9.095], [3.172, 2.025, 10.72], [2.265, 10.38, 1.142], [8.246, 1.347, 0.56], [8.874, 5.178, 6.833], [3.831, 5.467, 2.6], [6.662, 6.882, 3.298], [10.902, 3.871, 8.263], [4.168, 3.654, 8.83], [5.853, 2.477, 10.522], [7.512, 0.949, 6.324], [9.847, 9.576, 5.411], [6.316, 7.254, 0.615], [6.132, 9.267, 2.094], [4.721, 8.79, 4.698]], "Si": [[9.538, 9.466, 0.311], [0.471, 7.331, 0.76], [10.181, 1.636, 3.783], [2.175, 10.344, 7.933], [4.951, 5.086, 8.278], [2.869, 8.898, 1.247], [9.668, 2.105, 0.734], [4.699, 4.436, 1.842], [4.519, 2.151, 3.788], [7.349, 1.721, 4.925], [3.164, 8.656, 4.321], [4.335, 3.071, 10.359], [6.084, 9.082, 0.379], [0.041, 4.276, 4.254], [2.676, 3.519, 5.458], [8.443, 8.808, 5.593], [6.97, 6.357, 1.84], [9.436, 4.4, 8.304], [9.831, 6.367, 6.128], [10.831, 0.566, 9.498]]}}, "structure_relaxed_by_dft": {"cubic_cell_side_angstrom": 11.016, "positions_angstrom": {"Al": [[6.063, 8.461, 3.672], [1.929, 0.52, 5.054], [6.817, 0.999, 10.522], [7.34, 4.154, 6.547], [9.949, 5.12, 1.27], [8.286, 1.378, 7.804]], "Ca": [[0.06, 9.381, 3.57], [3.745, 10.874, 10.362], [5.991, 9.965, 7.762], [1.921, 6.168, 3.217], [7.645, 10.72, 2.329], [10.554, 9.329, 7.504], [1.954, 6.732, 7.142], [4.305, 6.887, 10.326], [1.934, 1.404, 1.74], [1.826, 2.914, 8.182], [7.669, 7.361, 9.365], [7.304, 4.3, 10.67]], "O": [[2.25, 9.944, 4.323], [1.667, 3.934, 4.186], [2.338, 7.426, 5.039], [10.383, 1.902, 2.169], [0.366, 7.576, 2.312], [8.182, 3.19, 7.944], [10.6, 7.109, 7.227], [5.906, 8.742, 9.683], [0.389, 0.679, 4.066], [2.154, 2.05, 5.996], [4.25, 8.872, 0.422], [8.575, 1.156, 3.91], [10.719, 4.693, 2.765], [7.923, 8.804, 7.162], [9.803, 10.095, 1.736], [3.844, 6.262, 8.239], [9.333, 3.648, 0.537], [8.477, 6.042, 1.389], [8.828, 5.36, 9.399], [4.195, 3.288, 4.875], [9.958, 0.955, 8.14], [10.295, 8.048, 10.957], [0.311, 5.732, 0.393], [10.04, 10.265, 9.994], [10.25, 2.938, 4.704], [3.74, 10.667, 8.112], [2.021, 7.76, 0.337], [6.005, 5.544, 9.368], [2.469, 4.508, 6.652], [10.811, 1.644, 10.697], [5.938, 1.345, 4.074], [4.635, 2.845, 2.307], [1.726, 8.815, 8.27], [3.18, 1.201, 3.695], [7.358, 9.349, 4.488], [8.773, 7.203, 5.201], [1.402, 10.723, 6.574], [3.109, 8.204, 2.701], [5.791, 4.737, 6.905], [7.912, 9.187, 0.165], [10.878, 5.514, 5.208], [6.288, 4.81, 1.696], [5.877, 10.802, 0.262], [7.219, 0.598, 8.906], [7.436, 3.285, 5.079], [4.2, 4.401, 0.253], [1.354, 0.338, 9.069], [3.145, 2.036, 10.662], [2.25, 10.346, 1.146], [8.228, 1.323, 0.555], [8.839, 5.165, 6.798], [3.825, 5.455, 2.603], [6.633, 6.863, 3.311], [10.86, 3.862, 8.232], [4.158, 3.659, 8.784], [5.838, 2.478, 10.483], [7.484, 0.945, 6.302], [9.814, 9.565, 5.424], [6.29, 7.222, 0.618], [6.102, 9.23, 2.103], [4.697, 8.759, 4.723]], "Si": [[9.506, 9.424, 0.309], [0.481, 7.288, 0.734], [10.148, 1.617, 3.771], [2.179, 10.305, 7.912], [4.933, 5.086, 8.22], [2.864, 8.866, 1.254], [9.636, 2.103, 0.731], [4.693, 4.425, 1.839], [4.499, 2.13, 3.773], [7.325, 1.705, 4.894], [3.145, 8.619, 4.325], [4.322, 3.074, 10.313], [6.066, 9.042, 0.381], [0.048, 4.246, 4.237], [2.675, 3.494, 5.46], [8.41, 8.791, 5.59], [6.955, 6.342, 1.851], [9.397, 4.403, 8.274], [9.798, 6.35, 6.095], [10.8, 0.572, 9.466]]}}, "run_times": ["melt and quench on the learned potential PET-MAD-S 1.6 (with VASP's single points, to correct its pressure), 6 runs (99 to 102 atoms): 4,414 to 6,978 s each on 4 vCPUs (AMD EPYC, Intel Xeon).", "r²SCAN+rVV10 relaxation in VASP, 6 runs (99 to 102 atoms): 328 to 1,192 s each on 16 vCPUs (AMD EPYC, Intel Xeon).", "r²SCAN response to a field in VASP, 4 runs (99 to 102 atoms): 931 to 1,801 s each on 16 vCPUs (AMD EPYC, Intel Xeon).", "r²SCAN+rVV10 force constants in VASP, 4 runs (99 to 102 atoms): 533 to 1,017 s each on 16 vCPUs (AMD EPYC).", "r²SCAN+rVV10 elastic constants in VASP, 6 runs (99 to 102 atoms): 750 to 1,429 s each on 16 vCPUs (AMD EPYC, Intel Xeon).", "HSE06 levels in VASP, 4 runs (99 to 102 atoms): 139 to 225 s each on 16 vCPUs (AMD EPYC, Intel Xeon).", "r²SCAN optical spectrum in VASP, 4 runs (99 to 102 atoms): 500 to 908 s each on 16 vCPUs (AMD EPYC, Intel Xeon)."]}